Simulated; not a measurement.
{"formula": "BaF2", "space_group": "Fm-3m", "property": "elastic stiffness", "method": {"name": "r²SCAN, from the stresses under strains of about 1% with the atoms relaxed, at 0 K", "program": "dft", "known_error": "In our tests of r²SCAN on semiconductors and insulators without moments, the bulk modulus was typically 6% from the measured one (167 crystals), and the shear modulus 4%, mostly too high (57)."}, "notes": ["The constants are the independent ones, in Voigt's notation.", "The first three moduli are a polycrystal's, as Hill's means of Reuss's and Voigt's bounds, and they give the sound speeds and the Debye temperature. The hydrostatic bulk modulus is a single crystal's, in the limit of zero pressure. The minimum conductivity is Cahill's estimate of what vibrations alone would carry in the same solid fully disordered, at high temperature, and isn't the crystal's.", "An elastically stable crystal can still have unstable vibrations.", "The remaining notes are on the crystal's structure and ground state.", "The gap of a halide in r²SCAN is typically 25 to 35% too narrow, by our tests."], "values": {"bulk_modulus_GPa": 61.1, "shear_modulus_GPa": 25.6, "young_modulus_GPa": 67.5, "poisson_ratio": 0.32, "elastically_stable": true, "elastic_constants_GPa": {"C11": 94.2, "C12": 44.6, "C44": 26.2}, "density_g_per_cm3": 4.9, "hydrostatic_bulk_modulus_GPa": 61.1, "bulk_modulus_bounds_GPa": [61.1, 61.1], "shear_modulus_bounds_GPa": [25.6, 25.6], "universal_anisotropy_index": 0.0, "bulk_over_shear_modulus": 2.38, "young_moduli_along_x_y_z_GPa": [65.5, 65.5, 65.5], "linear_compressibilities_along_x_y_z_per_TPa": [5.45, 5.45, 5.45], "longitudinal_sound_speed_km_per_s": 4.41, "transverse_sound_speed_km_per_s": 2.29, "mean_sound_speed_km_per_s": 2.56, "debye_temperature_K": 282, "minimum_lattice_thermal_conductivity_W_per_m_K": 0.68}, "measured": ["The measured bulk modulus is 58.1 GPa, at 298 K, by ultrasonic pulse superposition, on a single crystal (Jones, thesis, 1976).", "The measured isotropic shear modulus is 25.5 GPa, at room temperature, by ultrasonic pulse superposition, on a single crystal (Jones, thesis, 1976).", "The measured Debye temperature is 282 K, from elastic constants at 0 K, on a single crystal (Gerlich, Physical Review, 1964).", "The measured elastic constants are C₁₁ = 92.1 GPa and C₄₄ = 25.7 GPa, at 298 K, by ultrasonic pulse superposition, on a single crystal (Jones, thesis, 1976).", "The measured elastic constant C₁₂ is 41.1 GPa, at 300 K, by ultrasonic pulse echo, on a single crystal (Crouch et al., NUWC TP 110, 1968).", "Crystals usually soften as they warm, so a modulus that is measured at room temperature tends to lie below the true one at 0 K.", "Measured: C11 91.99 GPa (single crystal, 298 K).", "Measured: C12 41.57 GPa (single crystal, 298 K).", "Measured: C12 41 GPa (frankdicksonite, single crystal, 298 K).", "Measured: C44 25.7 GPa (C1, single crystal, 300 K).", "Measured: C44 25.4 GPa (300 K).", "Measured: C44 25.3 GPa (293 K).", "Measured: Debye temperature 283 K (cubic).", "Measured: Debye temperature 282 K (cubic).", "Measured: Poisson's ratio 0.31 (cubic, 293 K, polycrystal average from single-crystal data).", "Measured: Poisson's ratio 0.31 (fluorite).", "Measured: Young's modulus 65 GPa.", "Measured: bulk modulus 58.12 GPa (fluorite, single crystal, 298 K, adiabatic, from single-crystal constants, ultrasonic pulse).", "Measured: bulk modulus 57.6 GPa.", "Measured: density 4.88 g/cm³ (single crystal).", "Measured: density 4.886 g/cm³ (fluorite, 298 K, X-ray density).", "Measured: density 4.893 g/cm³ (CaF2 type).", "Measured: longitudinal speed of sound 4.342 km/s (fluorite, 298 K, Hill average, pulse superposition).", "Measured: longitudinal speed of sound 4.35 km/s (fluorite, polycrystal).", "Measured: shear modulus 25.1 GPa (frankdicksonite, 298 K).", "Measured: shear modulus 25 GPa (cubic, polycrystal, 293 K).", "Measured: shear modulus 25.5 GPa (298 K, Hill average of single-crystal elastic constants, ultrasonic).", "Measured: transverse speed of sound 2.28 km/s (fluorite, polycrystal)."], "structure": {"cell": {"a": 6.195}, "sites": [["Ba", "4a", 0, 0, 0], ["F", "8c", 0.25, 0.25, 0.25]], "relaxed_in": "r²SCAN", "starting_structure": "a measured one from the Crystallography Open Database"}, "ground_state": {"method": "r²SCAN", "program": "dft", "energy_above_hull_meV_per_atom": 0, "magnetic_order": "none"}, "run_times": {"this_property": ["r²SCAN relaxation in a fixed cell for the elastic constants, 2 runs (3 atoms, 7×7×7 k-mesh, 3 steps): 6 to 13 s each on 4 vCPUs (AMD EPYC)."]}}